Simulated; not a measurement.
{"series": "A molecule breaks one of a surface atom's bonds (the etchant: X₂; the proton's relay: none; the surface: Si(100)-(2×1), with one X on each dimer atom; the site: 1; the bond: to *SiX (a dimer bond); the atom's end groups: X; the atom's bonds to the solid: 3; the O atoms in its back bonds: 1)", "what_changes": "the halogen X", "about": "These values are gathered from the members' own records, and the series may have further members that aren't given here. A pair of members is compared in the methods that have both. The methods disagree on it if two put it in opposite orders, each by more than any stated margin, and it's otherwise too close to tell if one is within that margin. Signs are counted likewise. A percentage is null where the mean size is within the margin. Agreement between methods doesn't show that they're right.", "quantities": [{"quantity": "the reaction energy, in eV", "methods_and_checks": [{"for": ["F"], "about": "Plane-wave PAW DFT on slabs in VASP 6.6.1, with no zero-point terms. A learned potential proposed the structures, r²SCAN+rVV10 converged them, and any other method is a single point on those. Where 17 saddles from the same search were set against experiments, mostly for small molecules on silicon and metals, r²SCAN+rVV10's energy from the gas was off by 0.38 eV on average (70% of their mean size), and too low in 16. Against seven measured activation energies of eliminations from silanes, halodisilanes and germanes in the gas, r²SCAN+rVV10 with zero-point terms was off by 0.18 eV on average (8%), and missed our mark on the changes between like reactions (0.28 eV off, or about 100% of their mean size). On those molecules ωB97M-V (7%) and CCSD(T) (5%) met our marks. The highest step of one atom's removal didn't predict the measured activation energies of eight whole etches of Si and SiO₂, and missed our mark. Three of those, all by halogens or their atoms, had a stage for which no path to a stable product was found, and the other five were off by 0.8 eV on average (about 80%). These checks, and any counts of repeated searches, are from calculations in our DFT code, another code. The quickest 26 of 28 steps that were searched afresh in both codes had the same sort of outcome, though in one a search found only a part of the path. Their r²SCAN+rVV10 barriers and other energies differed by a mean 0.018 eV (under 2%), and by at most 0.05 eV but for two reaction energies (0.13 and 0.28 eV), whose searches probably found different products. The other 2 weren't compared. RPBE has no dispersion term, so can put a state that dispersion binds, as it does a large adsorbed molecule, far too high. The methods' agreement is therefore also counted without it."}, {"for": ["Cl"], "about": "Plane-wave PAW DFT on slabs in VASP 6.6.1, with no zero-point terms. A learned potential proposed the structures, r²SCAN+rVV10 converged them, and any other method is a single point on those. Where 17 saddles from the same search were set against experiments, mostly for small molecules on silicon and metals, r²SCAN+rVV10's energy from the gas was off by 0.38 eV on average (70% of their mean size), and too low in 16. Against seven measured activation energies of eliminations from silanes, halodisilanes and germanes in the gas, r²SCAN+rVV10 with zero-point terms was off by 0.18 eV on average (8%), and missed our mark on the changes between like reactions (0.28 eV off, or about 100% of their mean size). On those molecules ωB97M-V (7%) and CCSD(T) (5%) met our marks. The highest step of one atom's removal didn't predict the measured activation energies of eight whole etches of Si and SiO₂, and missed our mark. Three of those, all by halogens or their atoms, had a stage for which no path to a stable product was found, and the other five were off by 0.8 eV on average (about 80%). These checks, and any counts of repeated searches, are from calculations in our DFT code, another code. The quickest 26 of 28 steps that were searched afresh in both codes had the same sort of outcome, though in one a search found only a part of the path. Their r²SCAN+rVV10 barriers and other energies differed by a mean 0.018 eV (under 2%), and by at most 0.05 eV but for two reaction energies (0.13 and 0.28 eV), whose searches probably found different products. The other 2 weren't compared. RPBE has no dispersion term, so can put a state that dispersion binds, as it does a large adsorbed molecule, far too high. The methods' agreement is therefore also counted without it. A value “on a cluster” is a hybrid's on the slab, corrected to the named method on a cluster that is cut from it, and so isn't independent of that hybrid's."}], "members": [{"member": "F", "note": "Its own record lists a doubt.", "r²SCAN+rVV10": -8.93, "HSE06-D3(BJ)": -8.62, "rev-vdW-DF2": -8.33, "RPBE": -7.66}, {"member": "Cl", "note": "Its own record lists a doubt. A search for the etchant's first reaction there has a record of its own.", "r²SCAN+rVV10": -2.37, "HSE06-D3(BJ)": -2.28, "rev-vdW-DF2": -2.2, "RPBE": -0.78, "ωB97M-V on a cluster": -2.47}], "agreement": {"margin": 0.03, "all methods but RPBE and ωB97M-V on a cluster": {"on_each_member's_sign": {"agree": 2, "disagree": 0}, "on_each_pair's_order": {"agree": 1, "disagree": 0}}, "all methods": {"on_each_member's_sign": {"agree": 2, "disagree": 0}, "on_each_pair's_order": {"agree": 1, "disagree": 0}}, "HSE06-D3(BJ) against r²SCAN+rVV10": {"on_each_member's_sign": {"agree": 2, "disagree": 0}, "on_each_pair's_order": {"agree": 1, "disagree": 0}, "mean_difference": 0.2, "mean_absolute_difference_as_percent_of_the_mean_size": 3.5, "mean_absolute_difference_in_changes_between_members_as_percent_of_their_mean_size": 3.4}, "rev-vdW-DF2 against r²SCAN+rVV10": {"on_each_member's_sign": {"agree": 2, "disagree": 0}, "on_each_pair's_order": {"agree": 1, "disagree": 0}, "mean_difference": 0.385, "mean_absolute_difference_as_percent_of_the_mean_size": 6.8, "mean_absolute_difference_in_changes_between_members_as_percent_of_their_mean_size": 6.6}, "RPBE against r²SCAN+rVV10": {"on_each_member's_sign": {"agree": 2, "disagree": 0}, "on_each_pair's_order": {"agree": 1, "disagree": 0}, "mean_difference": 1.43, "mean_absolute_difference_as_percent_of_the_mean_size": 25.3, "mean_absolute_difference_in_changes_between_members_as_percent_of_their_mean_size": 4.9}}}]}